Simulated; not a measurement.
{"formula": "BiMnOsO6", "space_group": "P4_2nm", "property": "band gap", "method": {"name": "HSE06, without phonons or spin–orbit coupling", "program": "dft", "known_error": "In our tests HSE06 left no gap in two magnets that are measured to have one of about 1 eV or more."}, "notes": ["The calculation keeps the crystal's symmetry, so it could miss a gap that needs orbitals or charges to order, or atoms to pair.", "Spin–orbit coupling, which is left out, can open a gap in a partly filled 4d or 5d shell.", "An atomic sphere holds only a third to three quarters of a 4d or 5d ion's spin.", "The remaining notes are on the crystal's structure and ground state.", "The magnetic orders were compared without spin–orbit coupling, which is strong on Os, and can change which is lowest.", "r²SCAN+U can choose the wrong magnetic order, or give one to a crystal that really has none."], "caution": "The crystal's structure or ground state is in some doubt; see the notes after the results.", "values": {"band_gap_eV": 0.0, "sizes_of_the_largest_moments_within_atomic_spheres_μB": {"Mn": 4.11, "Os": 0.65}}, "structure": {"cell": {"a": 4.814, "c": 9.799}, "sites": [["Bi", "2a", 0, 0, 0], ["Mn", "2a", 0, 0, 0.3322], ["Os", "2a", 0, 0, 0.6669], ["O", "4c", 0.1768, 0.1768, 0.5124], ["O", "4c", 0.1932, 0.1932, 0.8061], ["O", "4c", 0.2228, 0.2228, 0.1722]], "relaxed_in": "r²SCAN+U (U = 1.7 eV on Mn)", "starting_structure": "a calculated one from the Alexandria database"}, "ground_state": {"method": "r²SCAN+U", "program": "dft", "energy_above_hull_meV_per_atom": 102, "band_gap_eV": 0.0, "band_gap_with_spin_orbit_eV": 0.0, "magnetic_order": "ferrimagnetic", "kind_of_order_is_decided_in_this_method": false}, "notes_on_the_results": {"notes": ["The valence and conduction bands overlap, by at least 0.38 eV.", "It isn't counted as a half-metal in HSE06: the minority spin has a gap of 0.69 eV, but the Fermi level lies at or beyond its lower edge.", "The remaining notes are on the crystal's structure and ground state.", "The magnetic order is undecided, since the lowest states are too close to rank with confidence.", "In its magnetic order, a distortion shifts atoms by up to 0.01 Å, which is averaged out in the structure that is given.", "The crystal comes out as a metal with its U, which suits insulators: a U favours moments, and an order of charges or orbitals that would open a gap can be missed.", "Spin–orbit coupling takes the ground state's density of states at the Fermi level from 0.20 to 0.26 per eV per atom."]}, "run_times": {"this_property": ["HSE06 single point with band energies, 2 runs (18 atoms, 64 k-points, bands at 12 k-points, spin-polarised): 2.6 to 3.2 min each on 16 vCPUs (Intel Xeon).", "PBEsol+U single point, 7 runs (18 atoms, 16 k-points, spin-polarised): 13 to 99 s each on 4 vCPUs (Intel Xeon), summing to 3.6 min.", "PBEsol+U search for the lowest filling of the orbitals (18 atoms, 16 k-points, spin-polarised, light settings): 1.8 min on 4 vCPUs (Intel Xeon).", "Together these used 1.9 vCPU-hours."]}}